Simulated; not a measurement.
{"fragment": "CH3CH2O", "formula": "C2H5O", "covered_by": "F*, 10 in the cell, or 9.9 a nm²", "face": "Rh(111)", "about": "Part of a network of reactions for the thermal atomic layer deposition of Rh on itself. The slab was cut from the crystal at rev-vdW-DF2's lattice (a = 3.811 Å), and is 6.6 Å thick, with its lowest 50% of atoms held. In rev-vdW-DF2's tests of this slab with Cl, CO and an adatom, a finer k-mesh than the energies' moved an energy of adsorption by up to 0.01 eV (0.6%), a wider cell (where the site was the same) by 0.04 eV (2.1%), and more held layers by 0.06 eV (3.0%), where the percentages are of those energies' mean size. The clean slab has no moment in rev-vdW-DF2, but r²SCAN+rVV10 has a magnetic state that is 3 meV an atom lower, which isn't used.", "method": "Plane-wave PAW DFT in our DFT code. rev-vdW-DF2 made the structures and vibrations, from starts that learned potentials proposed, and r²SCAN+rVV10, optB88-vdW and RPBE are single points on those structures. optB88-vdW is close kin to rev-vdW-DF2, so their agreement shows little. RPBE has no dispersion, so it binds large fragments too weakly, to the slab and to each other. A star marks what is adsorbed. Energies are electronic, with no zero-point energy unless they say so. PET-MAD ran with D3 dispersion. The slab is Rh64, with its lowest 32 atoms held, in a cell of 1.01 nm² by 25 Å, with a dipole correction. Its k-mesh is 2×2 shifted for structures and 3×3 shifted for energies, which are extrapolated from a Gaussian smearing of 0.2 eV. Each energy had a search for lower electronic states. rev-vdW-DF2's also tested for a magnet, and the other methods have spin only where it found one. In a bond or a structure the slab's atoms are marked (s) and the layer's (l), and z is from the slab's highest atom under the layer alone. Atoms count as bonded within 1.22 times the sum of their covalent radii plus 0.1 Å, and hollows of different stacking aren't told apart. Wavenumbers are with the slab held still, so by the reduced mass the stretch of a bond to one of its atoms is too low, by up to about half where that atom is much the lighter. The layer is held still too, so the stretch of a heavy atom's bond to one of its light atoms can be several times too low. The layer's copies are spectators, and whatever the equation names is added to them. Every structure has that same count, which stay whole on the slab but are arranged anew, and its energy is taken against the layer alone, as its own search arranged it, which needn't be the lowest way. What is added can squeeze the spectators into the rest of a small cell, which can cost more than on a wide face at this coverage. Only a metal atom that is added, bare or in a complex, may bond to spectators, and not if one of its ligands is their like. Any other bond to one counts as another species, and so as another step. Whether such a layer would form, or last at a process's temperature, isn't tested here.", "the_layer_alone_in_rev-vdW-DF2": {"copies_by_their_bonds": {"F to 2 Rh": 4, "F to 1 Rh": 3, "F to 3 Rh": 3}}, "known_errors": ["Against 9 binding energies of H, O and small molecules on Ru, Rh and Ir, derived from measurements, the mean absolute error was 0.33 eV (29% of the mean size) in rev-vdW-DF2, 0.49 (43%) in r²SCAN+rVV10, 0.33 (29%) in optB88-vdW and 0.29 (25%) in RPBE. In rev-vdW-DF2, all of them were too strong. RPBE's error is mostly that of NH₃ and two alkanes, which it binds too weakly or not at all. In rev-vdW-DF2, 7 differences between them of over 0.2 eV (0.61 on average) were 25% off, and 100% had the right sign. So rev-vdW-DF2 missed our pass mark (0.2 eV and 25%, with differences under 50% off and 85% right in sign). Trends between faces are barely tested. No measured case had a halogen, a precursor or a large ligand, or was on Mo or a compound.", "That check is of clean faces. Among spectators only two values were checked, water's binding among O on Ru and CO's barrier to burning among O on Rh (with 0.44 of a layer, against the measured 0.5), and the mean absolute error was 0.18 eV (20% of the mean size) in rev-vdW-DF2, 0.33 (37%) in r²SCAN+rVV10, 0.18 (21%) in optB88-vdW and 0.27 (30%) in RPBE. These are too few for a pass.", "A lower arrangement may exist. A fragment that is no step's reactant has seldom had such a start.", "Of 161 random states and tops on covered faces, a search twice as long from another seed found one lower by over 0.1 eV for 29 (18%), by 1.12 eV at most, and only a higher one for 25. It found one for 1 of the 2 that had none.", "In 14 random cases with no spin in the narrower cells, VASP's r²SCAN+rVV10 gave the saddles' heights over their two ends within 0.008 eV of this program's on average (1.0% of their mean size), and 0.04 eV at worst."], "search": "The learned potential PET-MAD relaxed 72 starts, and then 32 changes to the lowest. Some were set aside, as it bonded to a spectator (3 starts); it broke up (2 starts). Another learned potential relaxed the lowest again. DFT relaxed 5 of the proposed structures.", "reaction": "2 CH4(g) + H2O(g) → CH3CH2O* + 2.5 H2(g)", "its_energy_eV": {"covered": {"rev-vdW-DF2": 1.12, "r²SCAN+rVV10": 1.16, "optB88-vdW": 0.98, "RPBE": 2.45, "range": "1.47 eV, 103% of their mean size (0.18 eV without RPBE)", "signs": "agree"}, "clean": {"rev-vdW-DF2": 1.19, "r²SCAN+rVV10": 1.19, "optB88-vdW": 1.1, "RPBE": 2.33}}, "rise_from_the_clean_face_eV": {"rev-vdW-DF2": -0.07, "r²SCAN+rVV10": -0.03, "optB88-vdW": -0.12, "RPBE": 0.12, "range": "0.24 eV, of values near zero (0.09 eV without RPBE)", "signs": "differ, but only by RPBE's"}, "in_rev-vdW-DF2": {"bonded": "O to 3 Rh", "bonded_on_the_clean_face": "O to 3 Rh", "bonds_to_the_slab_Å": {"O8–Rh(s)": [2.06, 2.08, 2.09]}, "own_bonds_Å": {"C1–H2": 1.1, "C1–H3": 1.1, "C1–H4": 1.1, "C1–C5": 1.51, "C5–H6": 1.1, "C5–H7": 1.1, "C5–O8": 1.49}, "bader_charge_e": -0.18, "bader_charges_e": {"C1": 0.01, "H2": 0.04, "H3": 0.05, "H4": 0.05, "C5": 0.36, "H6": 0.09, "H7": 0.1, "O8": -0.88}, "work_function_eV": {"the_layer_alone": 7.8, "with_it": 6.92}, "wavenumbers_cm-1": "83 103 129 211 231 341 386 498 745 775 937 1066 1107 1241 1320 1348 1412 1423 1444 2951 2968 3018 3022 3048", "to_the_nearest_spectators_Å": ["H4–F(l) 2.31", "H3–F(l) 2.32", "H7–F(l) 2.37"], "structure_Å": "C1 0.00 0.00 3.40; H2 0.00 0.08 4.50; H3 0.90 -0.56 3.10; H4 -0.91 -0.54 3.10; C5 0.01 1.40 2.84; H6 0.92 1.97 3.09; H7 -0.88 1.98 3.10; O8 0.01 1.35 1.35; Rh(s) -1.39 2.20 0.07; Rh(s) 0.02 -0.19 -0.03; Rh(s) 1.42 2.19 0.06; F(l) -2.80 -0.06 1.87; F(l) 2.80 -0.07 1.87; F(l) -2.41 3.08 1.67"}, "run_times": ["a search for a fragment's layers with the learned potential PET-MAD (88 atoms): 1,709 s on 16 vCPUs (AMD EPYC).", "anneals by molecular dynamics, and relaxations with a learned potential, and not DFT (74 atoms): 104 s on one shared H100.", "relaxations with a learned potential, and not DFT, 2 runs (74 to 82 atoms): 1 to 2 s each on one shared H100.", "rev-vdW-DF2 relaxation of a slab in our DFT code, 9 runs (74 to 82 atoms): 43 to 268 s each on 16 vCPUs (AMD EPYC, Intel Xeon).", "rev-vdW-DF2 single point on a slab in our DFT code, with a search for lower electronic states, 4 runs (74 to 82 atoms): 21 to 682 s each on 16 vCPUs (AMD EPYC, Intel Xeon).", "a search for a fragment's poses with the learned potential PET-MAD (72 atoms): 486 s on 16 vCPUs (AMD EPYC).", "a search for a fragment's poses among spectators with the learned potential PET-MAD (82 atoms): 350 s on 16 vCPUs (AMD EPYC).", "r²SCAN+rVV10 single point on a slab in our DFT code, with a search for lower electronic states, 2 runs (74 to 82 atoms): 283 to 402 s each on 16 vCPUs (Intel Xeon).", "optB88-vdW single point on a slab in our DFT code, with a search for lower electronic states, 2 runs (74 to 82 atoms): 104 to 195 s each on 16 vCPUs (Intel Xeon).", "RPBE single point on a slab in our DFT code, with a search for lower electronic states, 2 runs (74 to 82 atoms): 60 to 83 s each on 16 vCPUs (AMD EPYC, Intel Xeon).", "rev-vdW-DF2 force constants of an adsorbate by finite differences in our DFT code, 2 runs (82 atoms): 756 to 2,251 s each on 16 vCPUs (Intel Xeon)."]}